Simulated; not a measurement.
{"formula": "CuInGeSe4", "space_group": "I-4", "property": "spin–orbit splittings at the band edges", "method": {"name": "r²SCAN with spin–orbit coupling", "program": "dft", "known_error": "In our tests on 11 semiconductors with no atom heavier than tellurium, r²SCAN's split-off energies were typically 5% under the measured ones (in Carrier and Wei, arXiv:cond-mat/0403409), while its gaps are usually too narrow, and its spin splittings have had only one test against measurement (Sakano et al., arXiv:1205.3005)."}, "notes": ["The bands, and so the gap, were made self-consistent with spin–orbit coupling, with no atom moved.", "The remaining notes are on the crystal's structure and ground state.", "r²SCAN+rVV10 puts Cu's and Ag's filled d levels too high, so such a compound's gap is typically 0.6 to 1.1 eV too narrow, and can close."], "caution": "Some of these results are doubtful; see the notes after them.", "structure": {"cell": {"a": 5.744, "c": 10.655}, "sites": [["Cu", "2a", 0, 0, 0], ["In", "2b", 0, 0, 0.5], ["Ge", "2c", 0, 0.5, 0.25], ["Se", "8g", 0.2372, 0.232, 0.137]], "relaxed_in": "r²SCAN+rVV10", "starting_structure": "a calculated one from the Materials Project"}, "values": {"r²SCAN_gap_without_the_coupling_eV": 1.06, "r²SCAN_gap_with_the_coupling_eV": 1.0, "valence_top_at": "Γ", "conduction_bottom_at": "Γ", "valence_split_off_energy_eV": 0.18, "valence_spin_splitting_meV": 0, "valence_spin_splitting_coefficient_α_eV_Å": 0.07, "conduction_spin_splitting_meV": 0, "conduction_spin_splitting_coefficient_α_eV_Å": "under 0.05"}, "measured": ["Measured on CuInGeSe4 (tetragonal): band gap 1.26 eV.", "Measured on CuInGeSe4 (tetragonal): band gap 1.3 eV."], "ground_state": {"method": "r²SCAN+rVV10", "program": "dft", "energy_above_hull_meV_per_atom": 0, "magnetic_order": "none"}, "notes_on_the_results": {"notes": ["r²SCAN's gap with the coupling, 1.00 eV, is well under HSE06's with spin–orbit coupling, 1.68, which can make the spin splittings many times too large.", "Without the coupling, the valence edge at Γ has three levels within 255 meV. With it, the second pair of levels there lies 85 meV lower than the first, and the third 346 meV lower. That fits one threefold level which the crystal field has split, with a split-off energy of 179 meV, though the levels' orbitals weren't examined.", "Without the coupling, the conduction edge isn't a threefold level that lies clear of the other bands, so it gets no split-off energy.", "Spins at the valence edge: the band's two branches lie within 1 meV of each other. Near Γ they part by 2αk, with a linear coefficient α of 0.07 eV Å across [0 0 1] and next to nothing along it. The two branches carry next to no spin.", "Spins at the conduction edge: the band's two branches lie within 1 meV of each other. Near Γ they have no splitting that is linear in k, or one with a coefficient under 0.05 eV Å."]}, "run_times": {"this_property": ["r²SCAN single point, 2 runs (7 atoms): 8 s (4×4×4 k-mesh) and 12 s (245 k-points) on 4 vCPUs (AMD EPYC).", "r²SCAN single point with band energies, 2 runs (7 atoms, 4×4×4 k-mesh): 7 s (bands at 3 k-points) and 14 s (bands at 62 k-points) on 4 vCPUs (AMD EPYC).", "r²SCAN+SOC single point with band energies (7 atoms, 4×4×4 k-mesh, with a search for the band edges over many further k-points): 15 s on 16 vCPUs (AMD EPYC).", "Together these used 6.7 vCPU-minutes."]}}